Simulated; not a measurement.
{"formula": "ScRhIr6", "space_group": "Fm-3m", "property": "plasma frequency and Fermi velocity", "method": {"name": "r²SCAN", "program": "The DFT code and BoltzTraP2 26.3.1", "known_error": "In our tests on 28 metals, its plasma frequencies missed the measured ones by 13% in the median and were mostly too high, most of all in the magnets Fe and FeSn, at 1.7 and 2.6 times the measured."}, "notes": ["BoltzTraP2 interpolated the bands from 72 irreducible k-points. The sums over the Fermi surface are at 300 K, without spin–orbit coupling. The plasma frequency is Drude's, unscreened. All electrons are taken to have one mean free path λ, which isn't calculated. Correlations that make electrons heavier are left out."], "structure": {"cell": {"a": 7.741}, "sites": [["Sc", "4a", 0, 0, 0], ["Rh", "4b", 0.5, 0.5, 0.5], ["Ir", "24d", 0, 0.25, 0.25]], "relaxed_in": "r²SCAN", "starting_structure": "a calculated one from the Open Quantum Materials Database"}, "values": {"plasma_frequency_eV": 6.91, "rms_fermi_velocity_1e5_m_per_s": 6.31, "resistivity_times_mean_free_path_1e-16_ohm_m2": 7.17}, "ground_state": {"method": "r²SCAN", "program": "dft", "energy_above_hull_meV_per_atom": 17, "magnetic_order": "none"}, "notes_on_the_results": {"notes": ["On their own k-mesh, these sums have 0.66 states per eV and atom at the Fermi level."]}, "run_times": {"this_property": ["r²SCAN single point with band energies, 2 runs (8 atoms, 7×7×7 k-mesh): 11 s (bands at 35 k-points) and 15 s (bands at 72 k-points) on 4 vCPUs (AMD EPYC).", "r²SCAN single point with band energies (8 atoms, 7×7×7 k-mesh, bands at 320 k-points): 12 s on 16 vCPUs (AMD EPYC).", "BoltzTraP2, band interpolation and Boltzmann transport, 2 runs (8 atoms, 15 bands): 17 s (35 irreducible k-points) and 18 s (72 irreducible k-points) on 4 vCPUs (AMD EPYC).", "Together these used 7.3 vCPU-minutes."]}}